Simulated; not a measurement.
{"formula": "TaRhAu2", "space_group": "I-4m2", "property": "relaxed structure and formation energy", "method": {"name": "r²SCAN", "program": "our DFT code", "known_error": "On alloys and other crystals with few anions or none in our tests, it missed measured formation enthalpies by 0.05 eV per atom and volumes by 1.5% on average. Its competing phases and elements may have used any of our builds. Put on one zero, their energies agreed within 0.13 meV per atom in nine of ten, but about one magnetic run in fifty ended in another state."}, "notes": ["A learned potential took the relaxation's first steps, and DFT finished it. No distortion of lower symmetry was looked for, except any that an order of spins or orbitals brings, so the crystal may be unstable against one.", "The values with spin–orbit coupling rest on a further run, with no atom moved. All the others leave it out. In our tests on six compounds, our DFT code and VASP differed by 0.01 eV per atom on average in the coupling's effect on the formation energy.", "The hull is built from a list of measured and predicted phases of these elements, in the same method. Most of those were relaxed by a learned potential and then loosely by DFT, which in a few left the potential's cell as it was.", "In our tests the cohesive energies of 22 transition metals missed by 0.4 eV per atom on average, and a compound carries its elements' errors in proportion.", "The states at the Fermi level are averaged over about 0.1 eV.", "A label such as Au1 counts that element's sites, in the structure's order.", "The formation energy is relative to bcc Ta, fcc Rh and fcc Au.", "Our list of phases has no other structure of this formula, so none was compared."], "structure": {"cell": {"a": 3.991, "c": 8.094}, "sites": [["Ta", "2a", 0, 0, 0], ["Rh", "2c", 0, 0.5, 0.25], ["Au", "2b", 0, 0, 0.5], ["Au", "2d", 0, 0.5, 0.75]], "relaxed_in": "r²SCAN", "before_relaxation": {"source": "a calculated one from the Alexandria database", "space_group": "I-4m2", "cell": {"a": 4.023, "c": 8.183}, "sites": [["Ta", "2a", 0, 0, 0], ["Rh", "2c", 0, 0.5, 0.25], ["Au", "2b", 0, 0, 0.5], ["Au", "2d", 0, 0.5, 0.75]]}}, "values": {"formation_energy_eV_per_atom": -0.219, "energy_above_hull_meV_per_atom": 78, "cohesive_energy_eV_per_atom": 5.28, "band_gap_eV": 0.0, "states_at_fermi_level_per_eV_per_atom": 0.53, "unenhanced_sommerfeld_coefficient_mJ_per_K2_per_mol_of_atoms": 1.24, "density_g_per_cm3": 17.46, "volume_Å3_per_atom": 16.12, "magnetic_order": "none", "formation_energy_with_spin_orbit_eV_per_atom": -0.253, "band_gap_with_spin_orbit_eV": 0.0, "states_at_fermi_level_with_spin_orbit_per_eV_per_atom": 0.52, "dimensions_of_bonding": 3, "is_polar": false, "nearest_neighbours_Å": {"Rh–Au": 2.82, "Ta–Au": 2.82}, "neighbours": {"Ta": "8 Au (4 at 2.82 and 4 at 2.84 Å) and 4 Rh at 2.84 Å [cuboctahedron]", "Rh": "8 Au (4 at 2.82 and 4 at 2.84 Å) and 4 Ta at 2.84 Å [cuboctahedron]", "Au1": "4 Ta at 2.82 Å, 4 Rh at 2.84 Å and 4 Au at 2.84 Å [cuboctahedron]", "Au2": "4 Rh at 2.82 Å, 4 Ta at 2.84 Å and 4 Au at 2.84 Å [cuboctahedron]"}, "shortest_distances_of_other_pairs_Å": {"Ta–Ta": 3.99, "Rh–Rh": 3.99}, "lowest_mixture_of_other_formulas": [{"formula": "TaRhAu", "space_group": "I4mm", "share_of_atoms": 0.75, "formation_energy_eV_per_atom": -0.395, "structure_is_from": "Alexandria"}, {"formula": "Au", "share_of_atoms": 0.25}], "energy_above_that_mixture_meV_per_atom": 78}, "notes_on_the_results": {"notes": ["No lower state came from starting with parallel or opposed spins."]}, "run_times": {"relaxation_and_ground_state": ["The learned potential PET-MAD, first guess at the structure, which DFT may not use (4 atoms): 15 s on 4 vCPUs (AMD EPYC).", "Our DFT code, r²SCAN single point, 7 runs: from 9 s (4 atoms, 128 k-points, spin-polarised) to 37 s (8 atoms, 300 k-points, spin-polarised, light settings) on 4 vCPUs (Intel Xeon), summing to 2.0 min.", "Our DFT code, r²SCAN single point (8 atoms, 300 k-points, spin-polarised, light settings): 13 s on 16 vCPUs (Intel Xeon).", "Our DFT code, r²SCAN relaxation (4 atoms, 600 k-points, 4 steps): 14 s on 4 vCPUs (Intel Xeon).", "Our DFT code, r²SCAN relaxation (4 atoms, 3,200 k-points, 4 steps): 11 s on 16 vCPUs (Intel Xeon).", "Our DFT code, r²SCAN single point with band energies (4 atoms, 800 k-points, bands at 278 k-points): 30 s on 4 vCPUs (Intel Xeon).", "Our DFT code, r²SCAN single point with density of states (4 atoms, 2,000 k-points): 25 s on 4 vCPUs (Intel Xeon).", "Our DFT code, r²SCAN+SOC single point with density of states (4 atoms, 2,000 k-points): 27 s on 16 vCPUs (Intel Xeon).", "Together these used 27 vCPU-minutes."]}}